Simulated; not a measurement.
{"formula": "FePt", "space_group": "Pmma", "property": "band gap", "method": {"name": "HSE06, without phonons or spin–orbit coupling", "program": "dft", "known_error": "In our tests HSE06 closed several narrow gaps, of up to 0.3 eV, and an optical one of 0.75 eV. A zero can also be false where the real crystal has a lower symmetry."}, "notes": ["The remaining notes are on the crystal's structure and ground state.", "r²SCAN puts the magnetic metals Cr, Fe and Co too low in energy beside many of their compounds, so one that has been made can seem unstable, most of all where that element is among its competing phases.", "r²SCAN can give a metal moments that are too large, or that the real one lacks, and can choose the wrong order."], "caution": "The crystal's structure or ground state is in some doubt; see the notes after the results.", "structure": {"cell": {"a": 4.455, "b": 2.716, "c": 4.627}, "sites": [["Fe", "2e", 0.25, 0, 0.1864], ["Pt", "2f", 0.25, 0.5, 0.6902]], "relaxed_in": "r²SCAN", "starting_structure": "a calculated one from the Alexandria database"}, "values": {"band_gap_eV": 0.0}, "measured": ["Measured on PtFe (P4/mmm): band gap 0 eV (metallic, no gap)."], "ground_state": {"method": "r²SCAN", "program": "dft", "energy_above_hull_meV_per_atom": 41, "band_gap_eV": 0.0, "band_gap_with_spin_orbit_eV": 0.0, "magnetic_order": "ferromagnetic", "kind_of_order_is_decided_in_this_method": false}, "notes_on_the_results": {"notes": ["Neither spin has a gap at the Fermi level in HSE06.", "HSE06's result is from a start with a U on the d or f orbitals (but none in the result), which ends 3 meV per atom below the usual start, with no atom moved.", "The remaining notes are on the crystal's structure and ground state.", "The crystal's relaxation began in space group Cmcm with 4 atoms in the primitive cell, and didn't keep that symmetry.", "The crystal lies 41 meV per atom above another structure of this formula, a measured one (COD 1540807) in space group P4/mmm.", "The magnetic order is undecided, since an order that lay near or below parallel spins in rougher runs has no final run on this structure."]}, "run_times": {"this_property": ["HSE06 single point with band energies, 2 runs (4 atoms, 250 k-points, bands at 15 k-points, spin-polarised): 17 to 36 s each on 16 vCPUs.", "HSE06 single point (4 atoms, 250 k-points, spin-polarised): 23 s on 16 vCPUs (Intel Xeon).", "Together these used 20 vCPU-minutes."]}}